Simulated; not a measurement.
{"formula": "RbAgSe4", "space_group": "P2_12_12_1", "property": "Bader charges", "method": {"name": "r²SCAN+rVV10, with Bader's analysis of the density", "program": "our DFT code", "known_error": "In our tests on over 100 crystals, our DFT code's and VASP's mean charges of an element differed by 0.01 e in the median, and by about 0.3 e at most, in perchlorates, where our DFT code's match a calculation with all the electrons."}, "notes": ["Sites are numbered by element in the order of the structure's list, and are given only where an element's atoms differ by 0.05 e or more.", "A Bader charge is not an oxidation state: in a salt it's usually smaller, and in an alloy it also counts how the atoms share the space.", "Our own script averages the atoms' charges, and gives any maximum of the density on a bond between two like atoms of a non-metal or metalloid to those atoms.", "The remaining notes are on the crystal's structure and ground state.", "r²SCAN+rVV10 puts Cu's and Ag's filled d levels too high, so such a compound's gap is typically 0.6 to 1.1 eV too narrow, and can close."], "structure": {"cell": {"a": 5.765, "b": 8.852, "c": 13.274}, "sites": [["Rb", "4a", 0.1654, 0.055, 0.3388], ["Ag", "4a", 0.0353, 0.1349, 0.0661], ["Se", "4a", 0.0873, 0.5799, 0.9227], ["Se", "4a", 0.1301, 0.6825, 0.6153], ["Se", "4a", 0.135, 0.3626, 0.8168], ["Se", "4a", 0.1917, 0.8617, 0.1034]], "relaxed_in": "r²SCAN+rVV10", "starting_structure": "a measured one from the Crystallography Open Database"}, "values": {"mean_charges_e": {"Rb": 0.82, "Ag": 0.27, "Se": -0.27}, "charges_of_unlike_sites_e": {"Se1": -0.1, "Se2": -0.4, "Se3": -0.12, "Se4": -0.47}, "mean_basin_volumes_Å3": {"Rb": 27.3, "Ag": 22.1, "Se": 30.0}}, "ground_state": {"method": "r²SCAN+rVV10", "program": "our DFT code", "energy_above_hull_meV_per_atom": 0, "magnetic_order": "none"}, "run_times": {"this_property": ["Our DFT code, r²SCAN+rVV10 single point with Bader charges (24 atoms, 60 k-points): 46 s on 16 vCPUs (AMD EPYC)."]}}